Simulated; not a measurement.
{"material": "amorphous Al₀.₅Sc₀.₅O₁.₂₉N₀.₁₄ on GaN", "family": "amorphous insulators on GaN and silicon carbide", "design": {"channel": "GaN", "host": "Sc", "guest": "Al", "share": 0.5, "nitrogen": 0.1}, "what": "one cell of amorphous Al₀.₅Sc₀.₅O₁.₂₉N₀.₁₄", "formula": "Al24Sc24N6O63", "method": "Quenched from the melt with the learned potential PET-MAD, which also gave the vibrations, and relaxed with its cell in r²SCAN (our DFT code). The gap with vibrations is from one snapshot, so its difference from the gap at rest is noisy. A gap is at Γ. It passes over one filled level for every 20 anions, and up to as many empty ones that are spread over fewer than ten atoms. The optical permittivity is from r²SCAN in VASP.", "check_against_measurements": {"summary": "Barriers for holes were compared with 18 photoemission values from three groups, mostly of simple oxides on GaN. A change of insulator within one group's values was 0.63 eV off, against 1.03 eV for predicting no change, but among the metal oxides alone it was hardly better than predicting no change. Barriers for electrons failed the same check (1.6 eV off, no better than no change), and oxynitrides, the interface's own dipole and the other properties are unchecked.", "properties": {"barrier for holes": {"bar": "missed, with an error in a change of 0.63 eV, where 0.5 was allowed and predicting no change gives 1.03", "least_change_taken_as_resolved": "0.65 eV"}}, "failed": {"barrier for electrons": "an error in a change of 1.63 eV, against a bar of 0.50 and 1.60 for predicting no change"}}, "known_limit": "Against 12 measured cases on GaN and SiC, ten of this method's conduction edges were within about 0.8 eV, as often high as low. MgO's was about 3 eV too low, and that of an oxide of Al and Ti 1.5 eV too high. So a change in the barrier for electrons between insulators was no better than predicting none.", "caveats": ["By our own rule, a cell is partly crystallised if its cations' strongest Bragg peak is over half a perfect crystal's. Glassy ones have 0.15 to 0.4 of it, and some lie between.", "The hybrid's gaps of these glasses can miss those of real films by about 2 eV either way. Silica's is 9.9 eV against a measured 8.9 (Afanas'ev and Stesmans, 2000), and MgO's barriers on GaN are 2.3 eV for holes and 0.1 for electrons, against a measured 1.2 and 2.8 (Supardan and colleagues, 2019)."], "quench_ps": 13.8, "partly_crystallised": false, "gap_ev": {"r2scan": 3.599, "hse06": 4.662, "dielectric_dependent_pbe0": 5.706, "dielectric_dependent_pbe0_with_vibrations": 5.759}, "cations": {"Al": {"anions_around": 4.292, "median_bond_angstrom": 1.799}, "Sc": {"anions_around": 5.667, "median_bond_angstrom": 2.121}}, "largest_force_left_ev_angstrom": 0.052, "structure_from_learned_potential": {"lattice_angstrom": [[11.314, 0.0, 0.0], [0.0, 11.314, 0.0], [0.0, 0.0, 11.314]], "sites_fractional": [["O", 0.5701, 0.696, 0.0348], ["Al", 0.3895, 0.7215, 0.3762], ["O", 0.8759, 0.0765, 0.1116], ["O", 0.1204, 0.4147, 0.4608], ["Al", 0.992, 0.8154, 0.8148], ["O", 0.6967, 0.4786, 0.0532], ["Al", 0.759, 0.4022, 0.9354], ["Sc", 0.7333, 0.9172, 0.6428], ["O", 0.3628, 0.7287, 0.2128], ["Al", 0.4909, 0.059, 0.1004], ["O", 0.2787, 0.9076, 0.0724], ["O", 0.8881, 0.1616, 0.8976], ["N", 0.3864, 0.9171, 0.6438], ["Sc", 0.0454, 0.9952, 0.2], ["O", 0.7983, 0.2479, 0.6779], ["O", 0.0736, 0.6204, 0.5496], ["O", 0.6568, 0.5151, 0.5354], ["O", 0.7237, 0.9941, 0.301], ["Sc", 0.7359, 0.3406, 0.5579], ["Sc", 0.8157, 0.484, 0.1948], ["O", 0.7342, 0.4937, 0.8084], ["O", 0.3053, 0.4931, 0.2997], ["O", 0.8828, 0.3944, 0.4714], ["O", 0.5554, 0.3378, 0.6904], ["O", 0.8306, 0.9999, 0.5025], ["Al", 0.1598, 0.8455, 0.4225], ["Sc", 0.0038, 0.0408, 0.4981], ["O", 0.1447, 0.6267, 0.1732], ["Al", 0.7029, 0.0647, 0.4384], ["Al", 0.946, 0.046, 0.9734], ["O", 0.0373, 0.412, 0.6769], ["Sc", 0.6984, 0.6157, 0.387], ["O", 0.3063, 0.6465, 0.9665], ["Al", 0.2773, 0.1811, 0.7727], ["Sc", 0.2471, 0.5789, 0.5491], ["O", 0.6553, 0.4572, 0.2831], ["O", 0.0564, 0.3803, 0.2192], ["Al", 0.5827, 0.4643, 0.7733], ["O", 0.9384, 0.84, 0.1996], ["Sc", 0.8786, 0.7754, 0.0334], ["O", 0.6817, 0.0419, 0.7712], ["O", 0.9141, 0.6861, 0.8665], ["O", 0.2917, 0.601, 0.7289], ["Sc", 0.5012, 0.989, 0.7866], ["O", 0.3887, 0.442, 0.5334], ["Sc", 0.0085, 0.6862, 0.263], ["O", 0.688, 0.7483, 0.2652], ["Al", 0.9832, 0.4904, 0.5476], ["N", 0.764, 0.7504, 0.5099], ["Al", 0.7637, 0.1723, 0.8052], ["Sc", 0.4189, 0.271, 0.5831], ["O", 0.6217, 0.802, 0.7124], ["O", 0.4323, 0.8445, 0.8632], ["O", 0.0796, 0.098, 0.0491], ["N", 0.9852, 0.8974, 0.9522], ["Sc", 0.1722, 0.9564, 0.9391], ["Al", 0.4988, 0.5514, 0.5387], ["O", 0.0246, 0.2038, 0.5276], ["O", 0.321, 0.2931, 0.8744], ["O", 0.4072, 0.6828, 0.5386], ["O", 0.2492, 0.2656, 0.6428], ["O", 0.4514, 0.5155, 0.1389], ["Al", 0.2066, 0.6689, 0.8398], ["Sc", 0.7121, 0.6487, 0.6619], ["O", 0.9999, 0.8199, 0.4131], ["N", 0.1945, 0.0518, 0.7928], ["O", 0.6798, 0.2732, 0.8995], ["Sc", 0.4006, 0.786, 0.0207], ["Sc", 0.0719, 0.5088, 0.0639], ["O", 0.5033, 0.9041, 0.1347], ["Al", 0.5574, 0.5421, 0.0335], ["Al", 0.2271, 0.9299, 0.6896], ["Al", 0.2981, 0.5808, 0.1606], ["O", 0.6923, 0.2182, 0.4283], ["O", 0.99, 0.0963, 0.3287], ["O", 0.4768, 0.3056, 0.2953], ["O", 0.2389, 0.4493, 0.0686], ["O", 0.1142, 0.5445, 0.8853], ["O", 0.6232, 0.1323, 0.1432], ["Al", 0.3368, 0.9128, 0.2265], ["Sc", 0.8147, 0.8489, 0.357], ["Al", 0.7377, 0.0254, 0.1499], ["Sc", 0.9639, 0.2805, 0.3565], ["O", 0.1867, 0.9245, 0.2906], ["O", 0.5372, 0.5888, 0.6973], ["O", 0.9083, 0.8598, 0.6909], ["Sc", 0.302, 0.4628, 0.9112], ["O", 0.5038, 0.596, 0.375], ["N", 0.1547, 0.8111, 0.7923], ["O", 0.2317, 0.2457, 0.3301], ["O", 0.4313, 0.1524, 0.7308], ["O", 0.3836, 0.0755, 0.2135], ["O", 0.2321, 0.7107, 0.4146], ["O", 0.4138, 0.1302, 0.4627], ["Al", 0.1151, 0.3105, 0.5865], ["Al", 0.6214, 0.8009, 0.1372], ["Al", 0.1898, 0.3896, 0.3133], ["Sc", 0.4984, 0.2483, 0.8688], ["O", 0.4072, 0.8829, 0.3772], ["O", 0.8806, 0.5787, 0.6432], ["O", 0.9153, 0.4037, 0.9684], ["O", 0.6004, 0.9901, 0.5255], ["N", 0.8367, 0.3026, 0.2119], ["O", 0.9236, 0.6139, 0.1113], ["O", 0.7327, 0.8881, 0.0704], ["Al", 0.4714, 0.4646, 0.2855], ["Al", 0.371, 0.1883, 0.3208], ["O", 0.1475, 0.9361, 0.5494], ["O", 0.48, 0.0908, 0.9496], ["Al", 0.4437, 0.9762, 0.5036], ["Sc", 0.9464, 0.2516, 0.0813], ["Sc", 0.9412, 0.7386, 0.5653], ["Sc", 0.4399, 0.7492, 0.7078], ["Sc", 0.9498, 0.5171, 0.804], ["Sc", 0.6591, 0.2757, 0.2611], ["O", 0.4998, 0.4576, 0.9071], ["O", 0.872, 0.5959, 0.3345]]}, "structure_after_r2scan": {"lattice_angstrom": [[11.263, -0.092, -0.23], [-0.092, 11.309, -0.165], [-0.23, -0.165, 11.344]], "sites_fractional": [["O", 0.5668, 0.6935, 0.0327], ["Al", 0.3888, 0.7191, 0.3753], ["O", 0.8775, 0.0762, 0.1147], ["O", 0.1191, 0.4098, 0.4548], ["Al", 0.9897, 0.8124, 0.8213], ["O", 0.6957, 0.4811, 0.0496], ["Al", 0.7603, 0.4053, 0.9345], ["Sc", 0.7331, 0.9178, 0.6421], ["O", 0.3624, 0.7268, 0.2124], ["Al", 0.4893, 0.053, 0.108], ["O", 0.2805, 0.9054, 0.0725], ["O", 0.8851, 0.1621, 0.9031], ["N", 0.3892, 0.9202, 0.646], ["Sc", 0.0439, 0.9958, 0.1999], ["O", 0.8019, 0.2515, 0.6837], ["O", 0.071, 0.6216, 0.5346], ["O", 0.6577, 0.5197, 0.5328], ["O", 0.7276, 0.9912, 0.301], ["Sc", 0.7319, 0.3397, 0.5631], ["Sc", 0.8138, 0.4851, 0.1967], ["O", 0.7378, 0.4914, 0.8056], ["O", 0.3045, 0.4902, 0.2935], ["O", 0.8763, 0.3943, 0.4701], ["O", 0.5675, 0.344, 0.6649], ["O", 0.834, 0.9998, 0.5068], ["Al", 0.163, 0.8487, 0.4233], ["Sc", 0.0069, 0.0422, 0.4974], ["O", 0.1437, 0.6305, 0.1693], ["Al", 0.7061, 0.0622, 0.4387], ["Al", 0.942, 0.0462, 0.9769], ["O", 0.0403, 0.4206, 0.6701], ["Sc", 0.6995, 0.614, 0.3871], ["O", 0.3084, 0.6448, 0.9593], ["Al", 0.2785, 0.1845, 0.7757], ["Sc", 0.2451, 0.5801, 0.5415], ["O", 0.6525, 0.4568, 0.278], ["O", 0.0569, 0.3735, 0.2129], ["Al", 0.5833, 0.4609, 0.7678], ["O", 0.9399, 0.8385, 0.2026], ["Sc", 0.8783, 0.7741, 0.0371], ["O", 0.6786, 0.0426, 0.7714], ["O", 0.9163, 0.6813, 0.8708], ["O", 0.2889, 0.6097, 0.7186], ["Sc", 0.498, 0.9943, 0.791], ["O", 0.3832, 0.4416, 0.5304], ["Sc", 0.0129, 0.6859, 0.2677], ["O", 0.6923, 0.7418, 0.2621], ["Al", 0.9789, 0.4945, 0.5423], ["N", 0.7657, 0.7526, 0.5089], ["Al", 0.7613, 0.1747, 0.8051], ["Sc", 0.4173, 0.2741, 0.5854], ["O", 0.6249, 0.7999, 0.7093], ["O", 0.4366, 0.8441, 0.862], ["O", 0.081, 0.0999, 0.0524], ["N", 0.9848, 0.8977, 0.9586], ["Sc", 0.1713, 0.9651, 0.9436], ["Al", 0.4985, 0.5494, 0.5359], ["O", 0.0217, 0.2069, 0.53], ["O", 0.3171, 0.2907, 0.8885], ["O", 0.4088, 0.6819, 0.5347], ["O", 0.2487, 0.2703, 0.6497], ["O", 0.4484, 0.5105, 0.1322], ["Al", 0.2061, 0.6693, 0.8328], ["Sc", 0.715, 0.6511, 0.6619], ["O", 0.001, 0.8236, 0.416], ["N", 0.2038, 0.0511, 0.7971], ["O", 0.6762, 0.2763, 0.8957], ["Sc", 0.4016, 0.7868, 0.0162], ["Sc", 0.0646, 0.5141, 0.0558], ["O", 0.5069, 0.9003, 0.1378], ["Al", 0.5543, 0.5403, 0.0305], ["Al", 0.2286, 0.9283, 0.6941], ["Al", 0.2953, 0.5798, 0.1595], ["O", 0.6958, 0.2149, 0.4281], ["O", 0.9899, 0.0953, 0.3305], ["O", 0.4765, 0.3036, 0.2933], ["O", 0.2301, 0.4523, 0.0643], ["O", 0.1144, 0.5441, 0.8785], ["O", 0.6249, 0.1292, 0.1462], ["Al", 0.3349, 0.9068, 0.2291], ["Sc", 0.8174, 0.8471, 0.3569], ["Al", 0.7402, 0.0242, 0.1521], ["Sc", 0.9613, 0.2814, 0.3604], ["O", 0.186, 0.9222, 0.2907], ["O", 0.5382, 0.5866, 0.6961], ["O", 0.9024, 0.8561, 0.6988], ["Sc", 0.2939, 0.4622, 0.9116], ["O", 0.5031, 0.5944, 0.373], ["N", 0.1506, 0.8117, 0.7922], ["O", 0.2336, 0.2423, 0.3287], ["O", 0.4358, 0.1656, 0.7416], ["O", 0.3858, 0.0689, 0.2195], ["O", 0.2293, 0.7116, 0.4088], ["O", 0.4134, 0.1309, 0.4666], ["Al", 0.1163, 0.316, 0.5859], ["Al", 0.6237, 0.7982, 0.1375], ["Al", 0.1903, 0.3843, 0.3095], ["Sc", 0.4932, 0.2484, 0.8939], ["O", 0.406, 0.8808, 0.3802], ["O", 0.8842, 0.5835, 0.642], ["O", 0.9164, 0.4045, 0.9704], ["O", 0.6028, 0.9896, 0.5221], ["N", 0.8344, 0.3034, 0.212], ["O", 0.9202, 0.6135, 0.1151], ["O", 0.7332, 0.885, 0.0715], ["Al", 0.4727, 0.462, 0.2792], ["Al", 0.3726, 0.1861, 0.3231], ["O", 0.1511, 0.9384, 0.5519], ["O", 0.4733, 0.0891, 0.9595], ["Al", 0.445, 0.9776, 0.5062], ["Sc", 0.9495, 0.2557, 0.0875], ["Sc", 0.9443, 0.7431, 0.5666], ["Sc", 0.4445, 0.7486, 0.7061], ["Sc", 0.9461, 0.5146, 0.7981], ["Sc", 0.6604, 0.2742, 0.264], ["O", 0.4991, 0.4548, 0.8989], ["O", 0.8759, 0.5957, 0.338]]}, "run_times": ["r²SCAN and HSE06 on the channel's crystal in our DFT code (4 atoms): 11 s on 16 vCPUs (Intel Xeon).", "melt, quench and vibrations of the glass with PET-MAD, 6 runs (117 atoms): 1,244 to 2,709 s each on 4 vCPUs (AMD EPYC, Intel Xeon).", "r²SCAN relaxation of the glass in our DFT code, 6 runs (117 atoms): 104 to 461 s each on 16 vCPUs (AMD EPYC, Intel Xeon).", "levels of the glass in our DFT code, once with HSE06 and twice with dielectric-dependent PBE0, 6 runs (117 atoms): 221 to 596 s each on 16 vCPUs (AMD EPYC, Intel Xeon).", "melt and quench of the insulator on the channel with PET-MAD, 10 runs (298 atoms): 1,345 to 2,176 s each on 16 vCPUs (AMD EPYC).", "r²SCAN relaxation of the stack in our DFT code, 10 runs (388 atoms): 337 to 770 s each on 16 vCPUs (Intel Xeon)."]}